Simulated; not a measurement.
{"series": "on amorphous InGaZnO₄ with 6.9 OH per nm²: first M(NMe₂)₄ binds at O–H and loses NMe₂ as HNMe₂; and in this step H₂O replaces the grafted group's NMe₂ with OH, releasing HNMe₂", "what_changes": "the central atom M", "about": "These values are gathered from the members' own records, and the series may have further members that aren't given here. A pair of members is compared in the methods that have both. The methods disagree on it if two put it in opposite orders, each by more than any stated margin, and it's otherwise too close to tell if one is within that margin. Signs are counted likewise. A percentage is null where the mean size is within the margin. Agreement between methods doesn't show that they're right.", "quantities": [{"quantity": "the barrier from the lowest earlier minimum on the surface to the saddle, in eV"}, {"quantity": "the largest rise on the whole way from the reactants to the products, any desorption included, in eV"}, {"quantity": "the saddle's energy from the gas, in eV"}, {"quantity": "the adsorption energy, in eV", "methods_and_checks": ["Plane-wave PAW DFT on slabs in the DFT code, with no zero-point terms. A learned potential proposed the structures, r²SCAN+rVV10 converged them, and any other method is a single point on those. This sort of step missed our check against measurements. Against 4 measured apparent activation energies, of silanes with silica's OH and of water with Al–CH₃, with zero-point terms added, r²SCAN+rVV10 was off by 0.27 eV on average (31% of their mean size), and too low in 2. On the same structures the error was 0.26 eV (30%) in HSE06-D3(BJ), 0.28 eV (33%) in rev-vdW-DF2, 0.48 eV (56%) in RPBE. Of 5 differences over 0.3 eV between those cases, r²SCAN+rVV10 had the right sign in 3, and was off by 0.45 eV (55%) on average. One reference was measured in supercritical CO₂, and one is our slope through two measured rates. No barrier of a metal precursor, or on a nitride, was checked. As a rough test of energies, one molecule's ligand exchanges in r²SCAN+rVV10 released this share of a whole cycle's measured heat, which includes the film's condensation: 72% for Al₂O₃. RPBE has no dispersion term, so can put a state that dispersion binds, as it does a large adsorbed molecule, far too high. The methods' agreement is therefore also counted without it."], "members": [{"member": "Hf", "note": "Its own record lists a doubt. Its path starts with one bond already parted, for which no saddle was located. Its barrier is out of a deeper well, in which a bond has already changed. It lies at whichever site of one amorphous patch its own search chose, so a difference from another member can be that of their sites.", "r²SCAN+rVV10": -1.08, "HSE06-D3(BJ)": -1.07, "rev-vdW-DF2": -1.07, "RPBE": -0.69}, {"member": "Sn", "note": "It lies at whichever site of one amorphous patch its own search chose, so a difference from another member can be that of their sites.", "r²SCAN+rVV10": -0.98, "HSE06-D3(BJ)": -0.93, "rev-vdW-DF2": -0.89, "RPBE": -0.35}, {"member": "Ti", "note": "Its own record lists a doubt. Its largest rise ends at a product far above its lowest. It lies at whichever site of one amorphous patch its own search chose, so a difference from another member can be that of their sites.", "r²SCAN+rVV10": -1.02, "HSE06-D3(BJ)": -0.97, "rev-vdW-DF2": -0.92, "RPBE": -0.36}, {"member": "Zr", "note": "Its own record lists a doubt. It lies at whichever site of one amorphous patch its own search chose, so a difference from another member can be that of their sites.", "r²SCAN+rVV10": -1.08, "HSE06-D3(BJ)": -1.07, "rev-vdW-DF2": -1.06, "RPBE": -0.67}], "agreement": {"margin": 0.03, "all methods but RPBE": {"on_each_member's_sign": {"agree": 4, "disagree": 0}, "on_each_pair's_order": {"agree": 4, "disagree": 0, "too_close_to_tell": 2}}, "all methods": {"on_each_member's_sign": {"agree": 4, "disagree": 0}, "on_each_pair's_order": {"agree": 4, "disagree": 0, "too_close_to_tell": 2}}, "HSE06-D3(BJ) against r²SCAN+rVV10": {"on_each_member's_sign": {"agree": 4, "disagree": 0}, "on_each_pair's_order": {"agree": 5, "disagree": 0, "too_close_to_tell": 1}, "mean_difference": 0.03, "mean_absolute_difference_as_percent_of_the_mean_size": 2.9, "mean_absolute_difference_in_changes_between_members_as_percent_of_their_mean_size": 44.4}, "rev-vdW-DF2 against r²SCAN+rVV10": {"on_each_member's_sign": {"agree": 4, "disagree": 0}, "on_each_pair's_order": {"agree": 4, "disagree": 0, "too_close_to_tell": 2}, "mean_difference": 0.055, "mean_absolute_difference_as_percent_of_the_mean_size": 5.3, "mean_absolute_difference_in_changes_between_members_as_percent_of_their_mean_size": 94.4}, "RPBE against r²SCAN+rVV10": {"on_each_member's_sign": {"agree": 4, "disagree": 0}, "on_each_pair's_order": {"agree": 4, "disagree": 0, "too_close_to_tell": 2}, "mean_difference": 0.523, "mean_absolute_difference_as_percent_of_the_mean_size": 50.2, "mean_absolute_difference_in_changes_between_members_as_percent_of_their_mean_size": 286.1}}}, {"quantity": "the reaction energy, in eV", "methods_and_checks": ["Plane-wave PAW DFT on slabs in the DFT code, with no zero-point terms. A learned potential proposed the structures, r²SCAN+rVV10 converged them, and any other method is a single point on those. This sort of step missed our check against measurements. Against 4 measured apparent activation energies, of silanes with silica's OH and of water with Al–CH₃, with zero-point terms added, r²SCAN+rVV10 was off by 0.27 eV on average (31% of their mean size), and too low in 2. On the same structures the error was 0.26 eV (30%) in HSE06-D3(BJ), 0.28 eV (33%) in rev-vdW-DF2, 0.48 eV (56%) in RPBE. Of 5 differences over 0.3 eV between those cases, r²SCAN+rVV10 had the right sign in 3, and was off by 0.45 eV (55%) on average. One reference was measured in supercritical CO₂, and one is our slope through two measured rates. No barrier of a metal precursor, or on a nitride, was checked. As a rough test of energies, one molecule's ligand exchanges in r²SCAN+rVV10 released this share of a whole cycle's measured heat, which includes the film's condensation: 72% for Al₂O₃. RPBE has no dispersion term, so can put a state that dispersion binds, as it does a large adsorbed molecule, far too high. The methods' agreement is therefore also counted without it."], "members": [{"member": "Hf", "note": "Its own record lists a doubt. Its barrier is out of a deeper well, in which a bond has already changed. It lies at whichever site of one amorphous patch its own search chose, so a difference from another member can be that of their sites.", "r²SCAN+rVV10": -1.04, "HSE06-D3(BJ)": -1.04, "rev-vdW-DF2": -1.03, "RPBE": -1.49}, {"member": "Sn", "note": "In RPBE another of its products lies lower. It lies at whichever site of one amorphous patch its own search chose, so a difference from another member can be that of their sites.", "r²SCAN+rVV10": -0.44, "HSE06-D3(BJ)": -0.38, "rev-vdW-DF2": -0.4, "RPBE": -0.69}, {"member": "Ti", "note": "Its own record lists a doubt. Its largest rise ends at a product far above its lowest. It lies at whichever site of one amorphous patch its own search chose, so a difference from another member can be that of their sites.", "r²SCAN+rVV10": -0.64, "HSE06-D3(BJ)": -0.56, "rev-vdW-DF2": -0.59, "RPBE": -0.84}, {"member": "Zr", "note": "Its own record lists a doubt. It lies at whichever site of one amorphous patch its own search chose, so a difference from another member can be that of their sites.", "r²SCAN+rVV10": -1.04, "HSE06-D3(BJ)": -1.05, "rev-vdW-DF2": -1.03, "RPBE": -1.48}], "agreement": {"margin": 0.03, "all methods but RPBE": {"on_each_member's_sign": {"agree": 4, "disagree": 0}, "on_each_pair's_order": {"agree": 5, "disagree": 0, "too_close_to_tell": 1}}, "all methods": {"on_each_member's_sign": {"agree": 4, "disagree": 0}, "on_each_pair's_order": {"agree": 5, "disagree": 0, "too_close_to_tell": 1}}, "HSE06-D3(BJ) against r²SCAN+rVV10": {"on_each_member's_sign": {"agree": 4, "disagree": 0}, "on_each_pair's_order": {"agree": 5, "disagree": 0, "too_close_to_tell": 1}, "mean_difference": 0.0325, "mean_absolute_difference_as_percent_of_the_mean_size": 4.7, "mean_absolute_difference_in_changes_between_members_as_percent_of_their_mean_size": 15.0}, "rev-vdW-DF2 against r²SCAN+rVV10": {"on_each_member's_sign": {"agree": 4, "disagree": 0}, "on_each_pair's_order": {"agree": 5, "disagree": 0, "too_close_to_tell": 1}, "mean_difference": 0.0275, "mean_absolute_difference_as_percent_of_the_mean_size": 3.5, "mean_absolute_difference_in_changes_between_members_as_percent_of_their_mean_size": 6.8}, "RPBE against r²SCAN+rVV10": {"on_each_member's_sign": {"agree": 4, "disagree": 0}, "on_each_pair's_order": {"agree": 5, "disagree": 0, "too_close_to_tell": 1}, "mean_difference": -0.335, "mean_absolute_difference_as_percent_of_the_mean_size": 42.4, "mean_absolute_difference_in_changes_between_members_as_percent_of_their_mean_size": 42.7}}}]}